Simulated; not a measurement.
{"formula": "C8H9F8N4NiSb", "space_group": "P4/nmm", "property": "refractive index and optical absorption", "method": {"name": "r²SCAN+rVV10 by independent particles, moved to HSE06's gap, without excitons, local fields, phonons or spin–orbit coupling", "program": "dft", "known_error": "We have no test on magnets, and in our tests on 54 other crystals with direct gaps over 1.2 eV, it missed the refractive index measured below the gap by 3% on average."}, "notes": ["In a magnet one shift for all transitions is crude, and those within an ion's own shell, which colour many such crystals, are missing. If p, d or f levels of Sb form a band edge, spin–orbit coupling mixes them, which can brighten a weak or forbidden transition, though not one that parity forbids, and can shrink the spread between polarisations.", "The onsets share the error of HSE06's gap. In our tests on 44 magnetic insulators of 3d metals, HSE06 missed the measured gap, mostly an edge of absorption, by 0.7 eV on average, and was usually too wide.", "The remaining notes are on the crystal's structure and ground state.", "Without a U, the gap in r²SCAN+rVV10 of a compound with moments on an open d shell can be several times too narrow.", "r²SCAN+rVV10 can choose the wrong magnetic order, or give one to a crystal that really has none."], "caution": "Some of these results are doubtful; see the notes after them.", "structure": {"origin_choice": 2, "cell": {"a": 9.774, "c": 6.394}, "sites": [["Ni", "2a", 0.75, 0.25, 0], ["Sb", "2c", 0.25, 0.25, 0.4042], ["C", "16k", 0.0254, 0.5747, 0.1702], ["N", "8g", 0.1003, 0.8997, 0], ["H", "2b", 0.75, 0.25, 0.5], ["H", "16k", 0.0463, 0.6338, 0.3092], ["F", "2c", 0.25, 0.25, 0.1102], ["F", "2c", 0.25, 0.25, 0.699], ["F", "4f", 0.75, 0.25, 0.3227], ["F", "8i", 0.25, 0.0554, 0.4073]], "relaxed_in": "r²SCAN+rVV10", "starting_structure": "a measured one from the Crystallography Open Database"}, "values": {"refractive_index_at_long_wavelengths": 1.67, "electronic_permittivity": 2.79, "refractive_index_at_589_nm": 1.7, "refractive_index_at_589_nm_by_polarisation": {"across c": 1.67, "along c": 1.76}, "birefringence_at_long_wavelengths": 0.082, "birefringence_at_589_nm": 0.087, "abbe_number": 30, "onset_of_direct_absorption_at_1_per_μm_eV": 3.86, "onset_above_band_gap_eV": 0.2, "onset_of_direct_absorption_at_10_per_μm_eV": 4.72, "direct_absorption_at_589_nm_per_μm": 0, "efficiency_of_an_ideal_solar_cell_0.5_μm_thick_by_direct_absorption_percent": 0.2}, "ground_state": {"method": "r²SCAN+rVV10", "program": "dft", "energy_above_hull_meV_per_atom": 199, "magnetic_order": "antiferromagnetic"}, "notes_on_the_results": {"notes": ["Every transition is moved up by 1.49 eV, which makes the least direct gap 3.66 eV, as in HSE06. That is also its band gap.", "The transition across r²SCAN+rVV10's least direct gap is forbidden or nearly so: its Kane energy 2|p|²/m is under 0.01 eV. The first transition at that point whose mean Kane energy is 1 eV or more lies 2.01 eV higher.", "Some polarisation reaches 1 per μm at 3.83 eV, but from 4.20 to 4.64 eV none does, and only at 5.16 eV do they all. By axis, it is first reached at 3.83 eV across c and 5.16 eV along c. In between, the strongest absorption falls back to 0.00 per μm, at 4.54 eV.", "Up to 11 eV, the mean ε₂, smoothed by 0.1 eV, has peaks of 1.2 at 4.9 eV, 5.4 at 5.8 eV, 2.9 at 6.9 eV and 2.5 at 9.1 eV.", "A weaker band lies below the main absorption, and the onset at 1 per μm may be either's."]}, "run_times": {"this_property": ["HSE06 single point with band energies (124 atoms, 4 k-points, bands at 1 k-point, spin-polarised): 48 s on 32 vCPUs (AMD EPYC).", "r²SCAN+rVV10 single point with independent-particle optics (124 atoms, 36 k-points, 18-point k-mesh for the optics, 616 bands, k·p interpolation between the k-points, spin-polarised): 4.1 min on 16 vCPUs (AMD EPYC).", "r²SCAN+rVV10 single point with independent-particle optics (124 atoms, 36 k-points, 1 k-point for the optics, 179 empty bands, spin-polarised): 3.6 min on 16 vCPUs (AMD EPYC).", "Together these used 2.5 vCPU-hours."]}}